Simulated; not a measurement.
{"material": "amorphous SiO₂/largely crystalline HfO₂ with an oxide layer of Ga, at 3.6×10¹⁴ cations/cm²", "family": "thinner and thicker dipole layers between amorphous silica and largely crystalline hafnia", "design": {"dopant": "Ga", "codopant": null, "share": 50, "cations": 4}, "added_cations_1e14_per_cm2": {"Ga": 3.63}, "method": "Learned potentials made this structure. NEP89 quenched the two films, and PET-MAD relaxed them, and then, with every mass set to 25 u, melted the middle of the stack at 5000 K, held it at 3200 K for 4.5 ps, cooled it to 1400 K in 9 ps and then to 100 K, and relaxed it. r²SCAN at 500 eV (PAW, Γ point, dipole correction) then relaxed it for up to 12 steps, towards 0.12 eV/Å. Atoms tagged 0 stayed where the potentials put them, and those tagged 2 moved as one body. The undoped stacks' and crystalline oxides' values were calculated beforehand in the DFT code, with the same PAW files. A threshold shift is the vacuum step of a blank, which is the same stack with a layer of HfO₂, less this stack's. The blank's layer has as many cations as this one. What HSE06 adds to the blank is taken from a blank with eight. No cell was tested for whether bonds still join the silica to the hafnia.", "check_against_measurements": "At this dose the method failed its check. With La, Al and Y, mean shifts from the blank were 0.165 V off, where predicting no shift gives 0.166, though the three came out in the measured order. From the stack with no layer, which wasn't the check's zero, they were 0.05 V off. The measured values were interpolated or scaled from other doses, and the other elements and quantities are unchecked at this one. No measured shift was compared for Ga.", "limits": "There is no silicon channel, gate metal or fixed charge, and the layer was put at the interface by hand. The potentials have no explicit long-range electrostatics. PET-MAD's energies favour large dipoles more than r²SCAN's do, so it probably exaggerates differences between layers. The slab's free faces can set its gap. The melt's height is fixed by an assumed volume for each oxide, which the added thickness mostly repeats.", "note": "This is one small glass. Its step scatters from glass to glass by 0.6 to 1.2 V, depending on the layer, so only the mean of many is a prediction. A state's shares are as the DFT code divides it among the atoms, and another division would give other shares.", "zero_of_the_shifts": "The blank only adds HfO₂ to HfO₂, which should shift nothing, yet its vacuum step lies 0.21 ± 0.05 V from that of the stack with no layer, for an unknown cause. So the zero of these shifts is unsure by about that much, and those from the blank were mostly more negative than the measured ones.", "threshold_shift_of_all_cells_V": {"mean": 0.1, "standard_error": 0.074, "cells": 126, "mean_from_the_stack_with_no_layer": 0.311}, "r2SCAN": {"vacuum_step_hafnia_less_silica_eV": -0.938, "slab_gap_eV": 4.342, "highest_filled_state_shares": {"O": 0.95, "Si": 0.0, "Hf": 0.04, "Ga": 0.01}, "lowest_empty_state_shares": {"O": 0.53, "Si": 0.03, "Hf": 0.28, "Ga": 0.16}, "threshold_shift_V": -0.443, "largest_force_left_eV_per_angstrom": 0.117, "dopants": {"Ga": {"effective_coordination_number": 4.12, "oxygen_bond_angstrom": 1.874, "share_of_its_oxygens_on_Si": 0.36, "share_of_its_oxygens_on_Hf": 0.71}}, "Si_O_Si_bridges": 43, "oxygens_on_one_Si": 10, "O_O_bonds": 0}, "structure_from_the_learned_potentials": {"cell_angstrom": [10.5, 10.5, 28.0], "elements": "O O Si O O O O O O O Si O O O Si Si O O Si Si O O Si Si O O Si O Si Si O Si Si Si Si Si O Si Si O Si O Si O O O O O Si O O O O O O Si O O O O O O O Si O O Si O O O O O Hf O O Hf O O O O O Hf Hf Hf O Hf O O O O Hf O O O Hf O O Hf Hf O O O O O O O Hf O O O Hf Hf Hf O O O O O O O O Hf O O O Hf Hf Hf O Hf O Hf O O Hf O O O O Hf Hf Hf O O O O Ga O O Ga O O Ga Ga", "tags": "0101110100101101000010010111110001110000000001010000111101111101111110002112122122111122222122111122112112122111211221212211211212222112112212211111111111", "positions_angstrom": [[8.918, 8.432, 8.579], [4.14, 0.304, 14.731], [9.775, 1.052, 7.345], [8.005, 10.118, 10.305], [0.318, 9.898, 10.301], [5.643, 0.314, 11.243], [4.837, 8.443, 8.177], [10.202, 10.293, 17.078], [6.283, 1.078, 8.793], [0.777, 1.049, 6.758], [10.358, 8.635, 12.665], [5.702, 6.305, 5.748], [3.261, 0.882, 12.338], [5.084, 6.602, 10.2], [7.134, 6.383, 6.621], [3.141, 1.319, 13.944], [3.78, 4.45, 5.494], [2.109, 9.531, 5.633], [1.842, 8.138, 6.474], [5.511, 2.351, 8.147], [9.789, 10.051, 13.174], [2.535, 3.349, 7.447], [4.111, 5.93, 6.144], [8.057, 3.734, 10.632], [6.579, 3.515, 7.924], [1.62, 1.034, 14.639], [0.568, 1.014, 10.11], [4.219, 4.756, 11.817], [2.706, 7.892, 12.439], [9.305, 9.155, 10.055], [4.159, 5.885, 7.768], [8.142, 3.76, 7.646], [2.794, 3.078, 9.016], [0.149, 3.326, 12.202], [2.679, 5.007, 11.324], [6.101, 6.564, 14.315], [8.94, 2.442, 7.046], [2.239, 0.499, 6.331], [9.228, 8.556, 6.988], [8.087, 7.658, 6.219], [5.133, 6.892, 8.611], [8.111, 5.044, 6.621], [3.501, 2.99, 6.183], [4.367, 2.756, 9.216], [4.866, 2.257, 6.673], [0.242, 1.856, 11.476], [2.849, 6.98, 5.825], [6.779, 4.665, 10.953], [3.508, 9.333, 8.506], [3.264, 0.193, 7.612], [6.653, 6.576, 8.163], [2.259, 8.384, 8.043], [9.459, 8.154, 11.351], [2.491, 6.614, 11.464], [1.488, 4.24, 12.14], [4.126, 10.283, 11.473], [0.204, 7.961, 6.531], [2.467, 4.44, 9.823], [7.568, 2.183, 10.788], [10.442, 7.486, 13.826], [4.035, 8.845, 12.267], [3.462, 2.865, 14.193], [8.663, 4.085, 9.157], [6.89, 0.782, 10.294], [3.482, 9.884, 10.024], [9.303, 4.027, 11.649], [5.574, 5.627, 11.431], [1.872, 1.817, 9.538], [5.034, 5.441, 14.77], [9.102, 10.183, 6.736], [2.8, 1.732, 5.4], [9.939, 0.973, 8.965], [10.284, 7.872, 22.173], [5.137, 7.696, 18.464], [1.704, 9.099, 15.724], [6.783, 2.624, 22.175], [1.526, 4.526, 18.88], [1.536, 3.918, 22.547], [3.284, 1.149, 20.786], [7.58, 6.408, 14.99], [10.282, 9.124, 20.59], [3.284, 2.623, 22.173], [3.844, 8.826, 15.262], [10.198, 8.742, 18.38], [6.638, 2.272, 16.928], [8.412, 6.177, 16.776], [8.534, 1.479, 22.6], [3.284, 6.4, 20.788], [6.785, 6.399, 20.787], [8.532, 9.168, 22.547], [8.534, 5.287, 21.075], [8.27, 7.73, 18.151], [10.285, 6.402, 20.784], [1.533, 1.477, 22.598], [8.354, 0.958, 17.106], [3.624, 9.937, 17.03], [8.481, 10.191, 18.955], [10.176, 3.784, 18.4], [3.284, 7.873, 22.175], [5.033, 1.477, 22.599], [1.425, 7.752, 18.718], [3.404, 7.31, 16.712], [10.283, 1.15, 20.787], [0.636, 2.508, 16.915], [6.69, 10.205, 16.958], [5.034, 6.727, 22.599], [1.146, 7.2, 15.356], [6.783, 9.123, 20.591], [10.283, 3.874, 20.593], [5.095, 2.495, 18.858], [6.729, 8.962, 18.547], [5.035, 1.053, 17.417], [6.785, 7.872, 22.174], [1.683, 5.078, 15.119], [3.784, 4.566, 16.844], [5.03, 3.918, 22.548], [8.53, 3.919, 22.549], [9.702, 4.617, 16.509], [6.784, 1.15, 20.788], [5.103, 10.313, 19.018], [8.536, 6.727, 22.6], [5.034, 0.037, 21.075], [10.214, 7.311, 16.733], [8.969, 1.36, 15.324], [3.283, 3.873, 20.59], [3.344, 3.599, 18.506], [6.757, 3.702, 18.432], [1.532, 0.038, 21.072], [4.899, 5.008, 19.007], [5.033, 5.288, 21.075], [5.033, 9.167, 22.548], [8.532, 0.038, 21.074], [6.783, 3.872, 20.592], [3.148, 1.913, 17.317], [3.169, 8.606, 18.528], [1.532, 9.168, 22.546], [10.466, 2.931, 13.789], [8.618, 2.481, 18.468], [3.284, 9.122, 20.59], [10.284, 2.623, 22.175], [1.644, 0.506, 16.846], [1.533, 5.288, 21.075], [1.532, 6.727, 22.6], [6.582, 5.339, 17.208], [8.597, 5.045, 18.846], [6.109, 6.508, 12.67], [10.256, 0.968, 14.146], [1.442, 8.854, 12.291], [5.571, 8.004, 14.867], [0.455, 3.703, 15.454], [1.665, 10.312, 18.8], [2.855, 7.434, 13.996], [3.52, 4.478, 15.015], [4.819, 6.109, 17.383]]}, "structure_after_r2SCAN": {"cell_angstrom": [10.5, 10.5, 28.0], "elements": "O O Si O O O O O O O Si O O O Si Si O O Si Si O O Si Si O O Si O Si Si O Si Si Si Si Si O Si Si O Si O Si O O O O O Si O O O O O O Si O O O O O O O Si O O Si O O O O O Hf O O Hf O O O O O Hf Hf Hf O Hf O O O O Hf O O O Hf O O Hf Hf O O O O O O O Hf O O O Hf Hf Hf O O O O O O O O Hf O O O Hf Hf Hf O Hf O Hf O O Hf O O O O Hf Hf Hf O O O O Ga O O Ga O O Ga Ga", "tags": "0101110100101101000010010111110001110000000001010000111101111101111110002112122122111122222122111122112112122111211221212211211212222112112212211111111111", "positions_angstrom": [[8.918, 8.432, 8.579], [4.009, 0.005, 14.792], [9.775, 1.052, 7.345], [8.022, 10.082, 10.314], [0.338, 9.85, 10.257], [5.644, 0.198, 11.225], [4.837, 8.443, 8.177], [10.041, 9.832, 16.959], [6.283, 1.078, 8.793], [0.777, 1.049, 6.758], [10.318, 8.42, 12.601], [5.702, 6.305, 5.748], [3.246, 0.665, 12.351], [5.065, 6.56, 10.19], [7.134, 6.383, 6.621], [3.044, 1.021, 13.952], [3.78, 4.45, 5.494], [2.109, 9.531, 5.633], [1.842, 8.138, 6.474], [5.511, 2.351, 8.147], [9.678, 9.801, 13.112], [2.535, 3.349, 7.447], [4.111, 5.93, 6.144], [8.033, 3.682, 10.617], [6.579, 3.515, 7.924], [1.508, 0.701, 14.555], [0.594, 0.966, 10.078], [4.13, 4.673, 11.752], [2.647, 7.754, 12.365], [9.321, 9.118, 10.043], [4.159, 5.885, 7.768], [8.142, 3.76, 7.646], [2.794, 3.078, 9.016], [0.099, 3.211, 12.197], [2.585, 4.938, 11.288], [6.021, 6.265, 14.3], [8.94, 2.442, 7.046], [2.239, 0.499, 6.331], [9.228, 8.556, 6.988], [8.087, 7.658, 6.219], [5.133, 6.892, 8.611], [8.111, 5.044, 6.621], [3.501, 2.99, 6.183], [4.367, 2.756, 9.216], [4.866, 2.257, 6.673], [0.225, 1.769, 11.443], [2.849, 6.98, 5.825], [6.714, 4.566, 10.896], [3.508, 9.333, 8.506], [3.264, 0.193, 7.612], [6.653, 6.576, 8.163], [2.259, 8.384, 8.043], [9.479, 8.013, 11.235], [2.388, 6.54, 11.33], [1.43, 4.145, 12.134], [4.141, 10.13, 11.473], [0.204, 7.961, 6.531], [2.373, 4.416, 9.782], [7.56, 2.127, 10.776], [10.401, 7.191, 13.666], [4.012, 8.67, 12.229], [3.337, 2.573, 14.148], [8.663, 4.085, 9.157], [6.887, 0.726, 10.288], [3.464, 9.823, 10.028], [9.259, 3.943, 11.666], [5.505, 5.518, 11.381], [1.903, 1.783, 9.535], [4.922, 5.159, 14.75], [9.102, 10.183, 6.736], [2.8, 1.732, 5.4], [9.939, 0.973, 8.965], [10.125, 7.241, 22.054], [4.988, 7.149, 18.291], [1.577, 8.729, 15.597], [6.625, 1.994, 22.057], [1.378, 3.989, 18.793], [1.378, 3.287, 22.428], [3.125, 0.518, 20.667], [7.492, 6.02, 14.943], [10.123, 8.493, 20.471], [3.125, 1.992, 22.055], [3.749, 8.446, 15.195], [10.054, 8.244, 18.25], [6.475, 1.758, 16.8], [8.295, 5.682, 16.722], [8.375, 0.848, 22.481], [3.125, 5.769, 20.669], [6.626, 5.768, 20.668], [8.373, 8.537, 22.429], [8.375, 4.656, 20.956], [8.137, 7.186, 18.099], [10.126, 5.771, 20.665], [1.374, 0.846, 22.479], [8.194, 0.448, 16.962], [3.461, 9.432, 16.979], [8.319, 9.644, 18.826], [10.027, 3.236, 18.312], [3.125, 7.242, 22.056], [4.875, 0.846, 22.48], [1.25, 7.184, 18.528], [3.229, 6.846, 16.536], [10.124, 0.52, 20.668], [0.53, 2.06, 16.82], [6.538, 9.685, 16.828], [4.876, 6.096, 22.481], [1.031, 6.837, 15.247], [6.624, 8.492, 20.472], [10.124, 3.243, 20.474], [4.943, 1.957, 18.734], [6.573, 8.431, 18.419], [4.881, 0.531, 17.305], [6.626, 7.241, 22.056], [1.568, 4.753, 15.04], [3.626, 4.092, 16.739], [4.871, 3.287, 22.429], [8.372, 3.288, 22.431], [9.612, 4.173, 16.46], [6.625, 0.519, 20.669], [4.972, 9.755, 18.901], [8.377, 6.096, 22.481], [4.875, -0.594, 20.956], [10.029, 6.916, 16.534], [8.865, 1.036, 15.25], [3.125, 3.242, 20.471], [3.195, 3.08, 18.389], [6.603, 3.157, 18.308], [1.374, -0.594, 20.953], [4.766, 4.449, 18.884], [4.875, 4.656, 20.956], [4.874, 8.536, 22.429], [8.374, -0.593, 20.956], [6.625, 3.241, 20.473], [2.982, 1.394, 17.254], [2.992, 8.039, 18.401], [1.373, 8.537, 22.427], [10.395, 2.7, 13.746], [8.475, 1.93, 18.335], [3.125, 8.491, 20.472], [10.125, 1.992, 22.057], [1.484, 0.018, 16.742], [1.374, 4.657, 20.956], [1.374, 6.096, 22.481], [6.458, 4.806, 17.091], [8.439, 4.48, 18.748], [6.026, 6.32, 12.668], [10.149, 0.73, 14.052], [1.403, 8.744, 12.288], [5.514, 7.694, 14.885], [0.409, 3.339, 15.435], [1.465, 9.719, 18.682], [2.784, 7.143, 13.866], [3.396, 4.192, 14.916], [4.698, 5.588, 17.235]]}, "run_times": ["melt and quench of 2 cells with the learned potential PET-MAD, 64 runs (154 atoms): 1,950 to 4,652 s each on 4 vCPUs (AMD EPYC, Intel Xeon).", "r²SCAN relaxation, 128 runs (154 atoms): 86 to 663 s each on 16 vCPUs (AMD EPYC, Intel Xeon).", "HSE06 single point, 4 runs (154 atoms): 330 to 685 s each on 16 vCPUs (AMD EPYC, Intel Xeon)."]}